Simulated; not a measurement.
{"formula": "GaAlO3", "space_group": "Pna2_1", "property": "point defect", "of": {"defect": "Mg on Ga's site", "site": ["Ga", "4a", 0.1848, 0.8421, 0.1862]}, "method": {"name": "r²SCAN supercell at one k-point, searched from several starting structures in PBEsol, relaxed in VASP, given its energies by single points in our DFT code, corrected for its size, and set against HSE06's band edges", "program": "VASP 6.6.1 for the supercells' structures, with our DFT code for their energies, our DFT code for the band edges and the permittivity, and pydefect 0.10.1 for the correction", "known_error": "Twenty-four acceptors' levels were 0.26 eV from measured ones on average, and mostly too deep, and localised holes were up to 0.8 eV too deep; formation energies were 0.5 eV off for Schottky and Frenkel pairs, nearly all in halides, and a like calculation of neutral oxygen vacancies was 0.8 eV off. All those tests but the oxygen vacancies' had VASP's energies for the supercells, and not our DFT code's. The cells weren't relaxed again in our DFT code, which would usually change the energies only slightly. A capture's relaxation and emission peak are more sensitive to that."}, "notes": ["Charges from +1 to −1 were calculated, in a supercell of 80 atoms whose images lie 9.8 Å apart. There, at one mean-value k-point, away from Γ, VASP relaxed eleven defect structures with PBEsol, and then, with r²SCAN, the best at each charge that the defect held. A relaxation stops, often at its first step in the second functional, once it is predicted to gain under 4 meV more in the first or 8 meV in the second, and that gain is counted. One that runs out of steps may have up to 50 meV left. The size correction (after Kumagai and Oba) uses a static permittivity of 13.6 to 15.5 by axis. Of two sites it is on the one that is lowest at a charge of −1, by 0.18 eV in PBEsol. Its other charges were started only there, and on another site its levels may differ.", "The remaining notes are on the crystal's structure and ground state.", "The gap in r²SCAN is typically 20 to 30% too narrow, by our tests."], "caution": "Some of these results are doubtful; see the notes after them.", "values": {"host_band_gap_eV": 5.28, "stable_charges": [0, -1], "further_charges_may_be_stable": true, "transition_levels": [{"charges": "0/-1", "above_valence_band_eV": 1.76, "below_conduction_band_eV": 3.52, "kind": "hole localised at the defect"}], "formation_energy_with_fermi_level_at_valence_band_top_eV": {"+1": null, "0": 1.34, "-1": 3.1}, "formation_energy_with_fermi_level_in_mid_gap_eV": 0.46, "growth_for_these_energies": {"favours_the_defect": "most", "chemical_potentials_from_elements_at_0_K_eV": {"Mg": -5.29, "Ga": -3.57}, "in_equilibrium_with": ["the phases into which the crystal would decompose, in its place", "O₂ gas at 1000 K and 1 bar", "solid Al₂O₃ from the Materials Project", "solid Ga₂O₃ from the Materials Project", "solid MgGaAlO₄ from OQMD"]}, "unpaired_electrons": {"0": 1, "-1": 0}, "capture_of_a_carrier": {"charge_before": 0, "captures": "electron", "zero_phonon_line_eV": 3.52, "relaxation_energy_eV": 1.37, "mean_phonon_energy_meV": 68, "huang_rhys_factor": 20.1, "classical_barrier_to_nonradiative_capture_eV": 0.85, "emission_peak_if_radiative_eV": 2.16, "emission_width_at_300_K_eV": 0.77}}, "structure": {"cell": {"a": 4.94, "b": 8.513, "c": 9.063}, "sites": [["Ga", "4a", 0.1811, 0.1495, 0], ["Ga", "4a", 0.1848, 0.8421, 0.1862], ["Al", "4a", 0.1787, 0.4659, 0.2016], ["Al", "4a", 0.1888, 0.1576, 0.4093], ["O", "4a", 0.0175, 0.6793, 0.0592], ["O", "4a", 0.0301, 0.3359, 0.0597], ["O", "4a", 0.0372, 0.0126, 0.5605], ["O", "4a", 0.1491, 0.8308, 0.8223], ["O", "4a", 0.1511, 0.5073, 0.7909], ["O", "4a", 0.1685, 0.155, 0.7954]], "relaxed_in": "r²SCAN", "starting_structure": "a calculated one from the Materials Project"}, "ground_state": {"method": "r²SCAN", "program": "our DFT code", "energy_above_hull_meV_per_atom": 30, "magnetic_order": "none"}, "notes_on_the_results": {"notes": ["Aligned by the mean electrostatic potential, HSE06's valence-band top lies 0.87 eV below r²SCAN's, and its conduction-band bottom 0.26 eV above r²SCAN's, whose gap is 4.15 eV with the supercell's settings. Unless it is said below, a deep level stays put while those edges move, so its depth changes by that edge's shift.", "The formation energies and levels are from single points in our DFT code with r²SCAN, at the same k-point, on the structures that VASP relaxed: the perfect cell's and the defect's at charges of +1, 0 and −1, and also as the trapped hole distorts it. The elements' energies are our DFT code's too, as the chemical potentials are. The structures, the spins, the orbitals that decide which states count and the relaxation that follows a capture are VASP's. So are r²SCAN's own gap and band edges above, and the energy by which the perfect crystal traps a carrier, which therefore compares only roughly with the energies here.", "At the level (0/−1) the hole is localised on a single O (one with 2 Al and 1 Mg neighbours). Its energy is taken from the orbital that it empties, in the distorted cell with that orbital filled, since r²SCAN would spread it out, and moves with the valence-band top from r²SCAN to HSE06. It isn't known whether the defect can turn positive, since no starting structure put a second hole into the first one's distortion.", "At a charge of −1, it has 6 O at 1.94 to 2.07 Å, where Ga had 6 O at 1.88 to 2.01 Å. At a charge of 0 the defect has the localised hole. 82% of its orbital is on one O. The O's 2 bonds to Al, of 1.79 Å, lengthen by between 0.12 and 0.15 Å, and its bond to Mg, of 1.94 Å, lengthens by 0.11 Å.", "At a charge of +1 it or the atoms near it can rearrange, but the best such structure that was found didn't come out stable: it has 6 O at 1.94 to 2.06 Å, where Ga had 6 O at 1.88 to 2.01 Å, and one O atom has moved 1.1 Å off its site, and two O have formed a bond of 1.54 Å.", "These energies put the crystal 30 meV per atom above its competing phases of other formulas, which is within the functional's error, so it is taken as level with them, which narrows the chemical potentials' range or fixes them.", "At a charge of 0 the defect can capture an electron from the conduction-band bottom, which frees 3.52 eV. The atoms then move, by 1.9 amu^½ Å in mass-weighted distance, and give 1.37 eV to phonons, so the emission peaks at 2.16 eV. Of that relaxation, 0.45 eV is the correction for the cell's size, mostly for the ions' polarisation beyond it. The motion and its forces are only those within the cell. By the forces that set off that motion, the phonons' mean energy is 68 meV, and so the Huang–Rhys factor is 20. That makes the band 0.72 eV wide at half its height in the cold, and 0.77 eV at 300 K. The two states' parabolas cross 0.85 eV up, which is the classical barrier to capture without light. Any error in HSE06's gap passes into these energies. Stiff modes rule the phonons' mean energy, so the Huang–Rhys factor is a lower bound. In our tests in GaN, this method's emission peaks were 0.15 to 0.9 eV too low.", "By this method a hole also traps itself in the perfect crystal, by 1.29 eV, so no more than the rest of its depth binds it to the defect.", "O₂ is taken as no richer than at 1000 K and 1 bar, and all else is at 0 K. With the Fermi level less than 2.18 eV below the conduction-band bottom its energy is below zero, so it would form until it had pushed the Fermi level back.", "Only the nearest neighbours are listed, so longer bonds may be left out. HSE06 often makes so wide a gap too narrow, by a few tenths of an eV or, in the widest, by over 2 eV, so levels may lie further from one edge or both than is given, and one just inside the true gap may be missed. The edges' error also passes into the formation energies of charged states, and of those with a shallow or localised carrier.", "Another form of this crystal is 3 meV per atom lower, so this one may be unstable to a distortion that this supercell can't hold.", "With two or more holes, this defect may have a lower structure than the search found, since two O atoms can then bond, and not every pair was tried. So the values that this is likeliest to change aren't given, and the others are for the structures that were found."]}, "run_times": {"this_property": ["Our DFT code, r²SCAN single point (40 atoms, 24 k-points): 20 s on 4 vCPUs (AMD EPYC).", "Our DFT code, HSE06 single point with band energies (40 atoms, 16 k-points, bands at 1 k-point): 2.2 min on 16 vCPUs (AMD EPYC).", "Our DFT code, r²SCAN single point with band energies (40 atoms, 54 k-points, bands at 4 k-points): 14 s on 16 vCPUs (AMD EPYC).", "Our DFT code, r²SCAN DFPT Γ-point phonons, permittivity and Born charges with their ground state (40 atoms, 24 k-points, further k-points of its own for the field's response): 2.5 min on 16 vCPUs (AMD EPYC).", "pydefect, finite-size charge corrections, 19 runs: 2 to 4 s each on 4 vCPUs, summing to 52 s.", "Our DFT code, r²SCAN single point, 5 runs (80 atoms, 1 k-point): from 25 s (charged cell) to 67 s (spin-polarised) on 4 vCPUs (Intel Xeon), summing to 3.5 min.", "Our DFT code, r²SCAN single point with band energies (40 atoms, 54 k-points, bands at 12 k-points): 61 s on 4 vCPUs (Intel Xeon).", "Its runs, timed or not, include those on the perfect crystal, and any on an element, but not those behind its hull of competing phases."]}}